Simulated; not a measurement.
{"material": "amorphous SiO₂/largely crystalline HfO₂ with an oxide layer of 75% Gd and 25% Sr", "family": "dipole layers between amorphous silica and largely crystalline hafnia", "design": {"dopant": "Sr", "codopant": "Gd", "share": 75}, "added_cations_1e14_per_cm2": {"Gd": 5.44, "Sr": 1.81}, "method": "Learned potentials made this structure. NEP89 quenched the two films, and PET-MAD relaxed them, and then, with every mass set to 25 u, melted the middle of the stack at 5000 K, held it at 3200 K for 4.5 ps, cooled it to 1400 K in 9 ps and then to 100 K, and relaxed it. r²SCAN in VASP at 420 eV (PAW, Γ point, dipole correction) then relaxed it for up to 12 steps, towards 0.12 eV/Å. Atoms tagged 0 stayed where the potentials put them, and those tagged 2 moved as one body. A threshold shift is the vacuum step of a blank, which is the same stack with a layer of HfO₂, less this stack's. The learned potential is poor for open 4f shells, so it melted Y in place of Gd, and only the DFT relaxation tells the two apart. There Gd is trivalent, with its 4f electrons held in the core, so their levels are left out of the gap. Our DFT code has no PAW file of Eu, Gd or Yb with 4f in the core, so VASP calculated these cells. The undoped ones are our DFT code's.", "check_against_measurements": "This method missed its check: for six elements, differences between mean shifts were 0.32 V off, where 0.25 was allowed and predicting no change gives 0.44. That supports a large change's direction, and not its size. The other quantities are unchecked. Measured with Gd alone, in other stacks: about −0.35 V from a cap of unknown dose, though +0.11 V without the gate's silicon overlayer (Caraveo-Frescas et al., Applied Physics Letters, 2012). Measured with Sr alone, in other stacks: the most negative of five caps of unknown dose (Kirsch et al., Applied Physics Letters, 2008), whose shifts were 0.25 to 0.6 V in size (Sivasubramani et al., VLSI Symposium 2007).", "limits": "There is no silicon channel, gate metal or fixed charge, and the layer was put at the interface by hand. The potentials have no explicit long-range electrostatics. PET-MAD's energies favour large dipoles more than r²SCAN's do, so it probably exaggerates differences between layers. The slab's free faces can set its gap. The melt's height is fixed by an assumed volume for each oxide, which the added thickness mostly repeats.", "note": "This is one small glass. Its step scatters from glass to glass by 0.6 to 1.2 V, depending on the layer, so only the mean of many is a prediction. A state's shares are of its weight inside VASP's PAW spheres, and another division would give other shares.", "zero_of_the_shifts": "The blank only adds HfO₂ to HfO₂, which should shift nothing, yet its vacuum step lies 0.26 ± 0.05 V from that of the stack with no layer, for an unknown cause. So the zero of these shifts is unsure by about that much, and those from the blank were mostly more negative than the measured ones.", "threshold_shift_of_all_cells_V": {"mean": -0.618, "standard_error": 0.074, "cells": 128, "mean_from_the_stack_with_no_layer": -0.353}, "r2SCAN": {"vacuum_step_hafnia_less_silica_eV": -1.211, "slab_gap_eV": 4.362, "highest_filled_state_shares": {"O": 0.96, "Si": 0.0, "Hf": 0.02, "Gd": 0.02, "Sr": 0.0}, "lowest_empty_state_shares": {"O": 0.15, "Si": 0.0, "Hf": 0.83, "Gd": 0.03, "Sr": 0.0}, "threshold_shift_V": -0.177, "largest_force_left_eV_per_angstrom": 0.082, "dopants": {"Gd": {"effective_coordination_number": 5.27, "oxygen_bond_angstrom": 2.27, "share_of_its_oxygens_on_Si": 0.71, "share_of_its_oxygens_on_Hf": 0.57}, "Sr": {"effective_coordination_number": 5.25, "oxygen_bond_angstrom": 2.538, "share_of_its_oxygens_on_Si": 1.0, "share_of_its_oxygens_on_Hf": 0.17}}, "Si_O_Si_bridges": 35, "oxygens_on_one_Si": 25, "O_O_bonds": 0}, "structure_from_the_learned_potentials": {"cell_angstrom": [10.5, 10.5, 29.0], "elements": "O O O Si O O Si Si O O O O O O Si O O Si Si O O O Si O O Si Si Si Si O O O Si Si O O O O O O O O O Si O Si O O O O O O Si Si Si O Si O Si O Si O O Si O Si Si O O O O O O O Hf O O O Hf O O O Hf O O O O Hf Hf Hf O Hf Hf Hf O Hf Hf O Hf O Hf Hf O O O Hf Hf O O O O O Hf O O O Hf O O O Hf Hf O Hf O Hf Hf O O O O O O O O O Hf O O O O O O O Gd Gd O Gd O Gd O O O O Sr O O Sr O Gd O O Gd", "tags": "0010101110110011100001100000111101010111100011001100110001111111000011002121222112111212221121211121112122122111121222122221211111122211222212121111111111111111111", "positions_angstrom": [[1.993, 1.491, 8.736], [4.124, 2.274, 7.339], [1.703, 9.924, 11.919], [9.264, 4.665, 5.815], [8.244, 0.143, 10.305], [5.684, 2.677, 5.308], [4.729, 9.238, 9.194], [3.389, 7.062, 13.494], [8.731, 2.376, 9.16], [8.797, 4.752, 7.369], [7.59, 8.287, 11.588], [1.134, 5.648, 9.372], [2.145, 7.383, 7.799], [10.11, 0.345, 8.491], [6.98, 8.784, 16.212], [9.926, 10.312, 13.155], [3.162, 3.601, 9.642], [0.971, 0.713, 7.728], [4.201, 2.12, 5.733], [4.209, 0.537, 5.371], [8.827, 8.846, 5.824], [7.461, 8.924, 17.778], [8.554, 0.714, 8.803], [0.707, 1.694, 6.446], [6.186, 9.282, 5.804], [2.077, 8.446, 6.566], [9.853, 7.606, 6.134], [4.667, 9.713, 6.192], [2.426, 4.974, 10.199], [2.387, 6.037, 14.299], [9.869, 4.151, 12.79], [7.365, 7.535, 15.198], [0.854, 7.152, 8.764], [4.434, 2.831, 15.378], [7.365, 2.613, 7.438], [3.611, 8.39, 14.348], [4.688, 10.034, 7.78], [3.318, 9.197, 9.97], [5.145, 7.706, 8.763], [0.966, 8.164, 10.038], [2.105, 4.71, 11.706], [10.065, 7.369, 7.76], [2.804, 2.816, 5.16], [7.881, 3.848, 8.356], [5.8, 9.817, 10.238], [8.396, 3.95, 13.389], [1.689, 9.894, 7.171], [1.978, 3.761, 7.437], [4.434, 5.498, 7.204], [7.361, 10.104, 15.32], [3.549, 8.567, 5.891], [7.71, 10.076, 7.828], [0.993, 0.232, 13.148], [4.225, 6.416, 8.39], [2.926, 2.761, 8.306], [8.186, 3.61, 5.141], [1.425, 3.113, 6.052], [6.999, 10.486, 12.633], [0.673, 10.108, 15.976], [1.805, 9.764, 17.138], [7.124, 9.786, 11.171], [7.695, 2.742, 12.544], [7.513, 5.334, 13.33], [2.194, 8.673, 11.033], [9.304, 6.249, 5.398], [7.235, 2.443, 5.816], [7.643, 9.903, 6.217], [7.726, 0.898, 5.525], [7.121, 4.655, 9.441], [4.865, 6.359, 13.259], [0.268, 4.088, 5.481], [0.856, 7.983, 5.583], [8.275, 4.871, 23.806], [9.512, 8.222, 20.128], [1.73, 3.118, 23.43], [6.905, 5.084, 16.589], [8.272, 1.371, 23.802], [0.259, 10.119, 22.045], [9.645, 8.368, 22.331], [4.069, 1.409, 20.218], [0.586, 4.638, 15.736], [0.257, 3.12, 22.043], [5.498, 8.204, 18.67], [4.675, 1.214, 15.081], [9.333, 6.598, 17.99], [2.982, 10.126, 21.847], [4.118, 6.739, 18.306], [1.731, 10.119, 23.432], [1.731, 6.617, 23.426], [6.982, 6.618, 23.434], [4.119, 4.848, 20.187], [2.606, 3.504, 19.791], [4.397, 8.371, 22.328], [2.882, 10.147, 19.672], [3.025, 8.371, 23.798], [8.254, 9.919, 19.702], [8.214, 6.671, 19.718], [7.23, 1.062, 19.219], [6.978, 3.118, 23.431], [5.546, 3.556, 14.403], [8.121, 3.01, 19.763], [2.381, 5.303, 16.311], [0.582, 1.37, 23.858], [9.873, 10.033, 18.442], [3.026, 4.868, 23.796], [9.645, 1.369, 22.331], [10.492, 1.393, 18.279], [5.834, 8.372, 23.859], [5.507, 3.118, 22.04], [6.472, 6.362, 18.833], [9.494, 1.394, 20.209], [8.93, 4.84, 20.188], [6.073, 5.606, 14.82], [2.984, 6.62, 21.842], [4.448, 5.563, 16.043], [5.51, 6.62, 22.044], [4.392, 1.368, 22.331], [0.584, 4.872, 23.856], [2.936, 3.38, 15.207], [8.233, 10.119, 21.847], [6.98, 10.119, 23.43], [9.643, 4.869, 22.331], [8.276, 8.369, 23.804], [5.253, 4.946, 17.912], [0.584, 8.366, 23.857], [2.654, 6.635, 19.662], [0.189, 8.098, 18.002], [1.601, 6.668, 17.65], [1.45, 5.016, 20.02], [1.764, 1.54, 19.164], [6.359, 3.559, 19.073], [8.232, 6.619, 21.848], [0.26, 6.618, 22.037], [5.833, 4.869, 23.855], [9.316, 3.029, 18.099], [4.31, 10.111, 18.238], [4.396, 4.869, 22.326], [5.831, 1.368, 23.857], [2.978, 3.114, 21.843], [3.024, 1.37, 23.806], [3.07, 4.178, 17.943], [8.229, 3.122, 21.846], [4.101, 8.454, 20.221], [5.512, 10.12, 22.038], [1.395, 3.968, 13.58], [6.864, 1.596, 14.211], [3.66, 6.05, 9.868], [8.361, 8.922, 13.658], [1.637, 8.472, 19.542], [9.11, 4.649, 16.629], [5.049, 2.974, 16.888], [6.893, 8.494, 20.146], [2.744, 7.525, 12.025], [1.156, 1.807, 12.924], [6.353, 6.075, 11.194], [0.041, 1.057, 16.305], [1.603, 10.261, 14.617], [9.702, 2.057, 11.398], [8.376, 3.348, 14.922], [3.704, 9.799, 15.83], [5.399, 8.546, 16.544], [10.228, 8.786, 16.02], [5.354, 1.597, 18.509]]}, "structure_after_r2SCAN": {"cell_angstrom": [10.5, 10.5, 29.0], "elements": "O O O Si O O Si Si O O O O O O Si O O Si Si O O O Si O O Si Si Si Si O O O Si Si O O O O O O O O O Si O Si O O O O O O Si Si Si O Si O Si O Si O O Si O Si Si O O O O O O O Hf O O O Hf O O O Hf O O O O Hf Hf Hf O Hf Hf Hf O Hf Hf O Hf O Hf Hf O O O Hf Hf O O O O O Hf O O O Hf O O O Hf Hf O Hf O Hf Hf O O O O O O O O O Hf O O O O O O O Gd Gd O Gd O Gd O O O O Sr O O Sr O Gd O O Gd", "tags": "0010101110110011100001100000111101010111100011001100110001111111000011002121222112111212221121211121112122122111121222122221211111122211222212121111111111111111111", "positions_angstrom": [[1.993, 1.491, 8.736], [4.124, 2.274, 7.339], [1.584, 10.071, 11.817], [9.264, 4.665, 5.815], [8.177, 0.208, 10.282], [5.684, 2.677, 5.308], [4.687, 9.279, 9.204], [3.228, 7.279, 13.41], [8.75, 2.408, 9.128], [8.797, 4.752, 7.369], [7.514, 8.407, 11.637], [1.15, 5.666, 9.379], [2.145, 7.383, 7.799], [10.11, 0.345, 8.491], [6.689, 9.002, 16.173], [9.782, 10.534, 13.016], [3.149, 3.606, 9.644], [0.971, 0.713, 7.728], [4.201, 2.12, 5.733], [4.209, 0.537, 5.371], [8.827, 8.846, 5.824], [7.149, 9.185, 17.735], [8.556, 0.726, 8.785], [0.707, 1.694, 6.446], [6.186, 9.282, 5.804], [2.077, 8.446, 6.566], [9.853, 7.606, 6.134], [4.667, 9.713, 6.192], [2.452, 4.998, 10.19], [2.185, 6.32, 14.24], [9.644, 4.35, 12.728], [7.107, 7.729, 15.216], [0.854, 7.152, 8.764], [4.196, 3.114, 15.299], [7.365, 2.613, 7.438], [3.46, 8.665, 14.174], [4.688, 10.034, 7.78], [3.243, 9.276, 9.911], [5.139, 7.745, 8.807], [0.882, 8.233, 9.976], [2.146, 4.816, 11.708], [10.065, 7.369, 7.76], [2.804, 2.816, 5.16], [7.881, 3.848, 8.356], [5.726, 9.889, 10.253], [8.179, 4.178, 13.361], [1.689, 9.894, 7.171], [1.978, 3.761, 7.437], [4.468, 5.57, 7.156], [7.077, 10.306, 15.272], [3.549, 8.567, 5.891], [7.71, 10.076, 7.828], [0.854, 0.433, 12.992], [4.257, 6.445, 8.374], [2.926, 2.761, 8.306], [8.186, 3.61, 5.141], [1.425, 3.113, 6.052], [6.924, 10.684, 12.582], [0.38, 10.368, 15.814], [1.448, 9.933, 16.998], [7.056, 9.89, 11.174], [7.4, 3.053, 12.47], [7.364, 5.596, 13.394], [2.081, 8.807, 10.952], [9.304, 6.249, 5.398], [7.235, 2.443, 5.816], [7.643, 9.903, 6.217], [7.726, 0.898, 5.525], [7.109, 4.673, 9.428], [4.7, 6.571, 13.203], [0.268, 4.088, 5.481], [0.856, 7.983, 5.583], [7.878, 5.153, 23.67], [9.147, 8.532, 20.031], [1.334, 3.4, 23.294], [6.634, 5.29, 16.548], [7.876, 1.654, 23.666], [-0.138, 10.401, 21.909], [9.249, 8.65, 22.195], [3.684, 1.682, 20.093], [0.358, 4.92, 15.624], [-0.14, 3.402, 21.907], [5.138, 8.458, 18.6], [4.422, 1.488, 15.029], [9.022, 6.932, 17.888], [2.585, 10.408, 21.711], [3.783, 6.985, 18.224], [1.334, 10.401, 23.296], [1.335, 6.9, 23.29], [6.585, 6.901, 23.298], [3.729, 5.13, 20.084], [2.257, 3.748, 19.661], [4.0, 8.653, 22.192], [2.514, 10.403, 19.568], [2.629, 8.653, 23.662], [7.902, 10.189, 19.57], [7.879, 6.974, 19.592], [6.938, 1.35, 19.036], [6.581, 3.4, 23.295], [5.304, 3.831, 14.33], [7.782, 3.291, 19.637], [2.128, 5.581, 16.219], [0.186, 1.652, 23.722], [9.522, 10.295, 18.284], [2.629, 5.15, 23.661], [9.248, 1.651, 22.195], [10.126, 1.654, 18.147], [5.437, 8.655, 23.723], [5.11, 3.4, 21.904], [6.149, 6.647, 18.718], [9.146, 1.668, 20.083], [8.567, 5.132, 20.047], [5.839, 5.863, 14.791], [2.587, 6.903, 21.706], [4.198, 5.828, 15.972], [5.113, 6.903, 21.908], [3.996, 1.65, 22.195], [0.188, 5.154, 23.72], [2.691, 3.643, 15.165], [7.836, 10.401, 21.711], [6.584, 10.401, 23.295], [9.246, 5.152, 22.195], [7.879, 8.651, 23.668], [4.962, 5.204, 17.845], [0.188, 8.648, 23.721], [2.297, 6.868, 19.538], [-0.105, 8.399, 17.875], [1.277, 6.933, 17.532], [1.091, 5.252, 19.853], [1.4, 1.783, 19.007], [5.997, 3.821, 19.037], [7.835, 6.901, 21.712], [-0.137, 6.9, 21.901], [5.436, 5.151, 23.719], [8.993, 3.303, 17.992], [3.933, 10.337, 18.143], [4.0, 5.151, 22.19], [5.434, 1.65, 23.721], [2.582, 3.397, 21.708], [2.627, 1.653, 23.67], [2.774, 4.437, 17.848], [7.832, 3.405, 21.711], [3.726, 8.726, 20.11], [5.115, 10.402, 21.902], [1.2, 4.154, 13.503], [6.623, 1.817, 14.142], [3.696, 6.046, 9.84], [8.279, 9.082, 13.711], [1.282, 8.734, 19.413], [8.874, 4.965, 16.544], [4.793, 3.283, 16.804], [6.528, 8.782, 20.05], [2.594, 7.645, 11.93], [1.022, 2.002, 12.746], [6.3, 6.161, 11.171], [-0.226, 1.318, 16.177], [1.392, 10.522, 14.51], [9.402, 2.188, 11.446], [8.166, 3.51, 14.862], [3.43, 10.048, 15.72], [5.107, 8.771, 16.494], [9.896, 9.068, 15.785], [5.015, 1.826, 18.373]]}, "run_times": ["melt and quench of 2 cells with the learned potential PET-MAD, 64 runs (163 atoms): 2,127 to 6,183 s each on 4 vCPUs (AMD EPYC, Intel Xeon).", "r²SCAN relaxation in VASP, 128 runs (163 atoms): 764 to 6,133 s each on 16 vCPUs (AMD EPYC, Intel Xeon).", "HSE06 single point in VASP, 4 runs (163 atoms): 1,410 to 1,821 s each on 16 vCPUs (AMD EPYC, Intel Xeon)."]}